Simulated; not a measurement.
{"subject": "Segregation of B as an interstitial to the coincidence interface of tetragonal MoSi2(110) with bcc Ta(110)", "series": ["Guests as interstitials at the coincidence interface of tetragonal MoSi2(110) with bcc Ta(110), in which the guest changes", "B as an interstitial at the interfaces of MoSi2 (C11b), in which the other material or the faces that meet changes"], "method": "Plane-wave PAW r²SCAN, at a cutoff of 450 eV, with no spin–orbit coupling, zero-point energy or entropy. The periodic cell has 164 sites and one guest for every 1.06 nm² of the interface, 9.1 Å from its images. Its size is fixed, and its second interface, whose atoms are held, is 13.6 Å away across the MoSi2. The learned potential PET-MAD proposed forms at the interface from 66 starts. r²SCAN relaxed 6 of those forms, mostly the likeliest to be lowest. The perfect crystal, in a cell of 81 sites, was searched likewise. Throughout, the perfect crystal included, the guest is an added atom. It may prefer another sort of site, which isn't compared here. A guest beside a vacancy wasn't tried, and a large one may lie lower there. Nor was it tried on the sites of the Ta or inside that, where it may lie lower. Relaxations ran to 0.015 eV/Å, looser than the program's default, on 4 k-points with a Gaussian smearing of 0.25 eV. Each energy is a single point on 22 k-points, at a smearing of 0.15 eV, with a search for lower electronic states, extrapolated to no smearing. In those the program solves a few k-points and interpolates to the rest, which isn't its default, and the search's trials take a coarser mesh. The other cells' meshes are about as dense. The other methods are such single points on r²SCAN's lowest structures, scaled to their own volume of MoSi2: PBEsol (300 eV, lengths × 0.9978) and RPBE (300 eV, lengths × 1.0101). Neighbours are an element's atoms up to 1.25 times as far as its nearest. A segregation energy is a form's energy less that of the guest's lowest form in the perfect crystal, so a negative one means that the interface binds it. The perfect crystal's lowest form was also relaxed in r²SCAN in a cell of 432 sites. That changes its lowest energy by -0.38 eV in r²SCAN, -0.33 eV in PBEsol and -0.31 eV in RPBE, and the segregation energies count from there. Whether the guest would dissolve or precipitate isn't tested.", "known_errors": "In our tests on 6 cases at interfaces, twice the area moved the lowest segregation energy by 0.04 eV on average (8% of the mean size, and at most 0.11 eV), and the change in the work of separation by 0.07 eV on average (8% of the mean size, and at most 0.18 eV). Harder searches on other potentials found a form over 0.05 eV lower, in the bulk or at the interface, in none of 20 random cases, and on the faces in 4 of 20. None of those tests had a compound wire or SiO2. An added guest in a conducting compound has many forms. In MoSi2 and WSi2 a defect's energy can converge slowly with the cell's size. So a weak binding's sign may differ at a lower coverage. ", "lab_check": "Too few measurements could be compared to pass or fail our segregation energies at interfaces. Against the only one, a loosely measured enthalpy at Al's interface with Al₂O₃, r²SCAN bound the guest too weakly, by 57% of the measured size.", "clean_interface": {"method": "r²SCAN", "surface_cells_of_wire_and_partner": [3, 7], "angle_between_their_shortest_lattice_vectors_deg": 24.7, "wire_strain_percent": 0, "partner_principal_strains_percent": [1.4, -3.1], "wire_thickness_A": 13.6, "partner_thickness_A": 9.4, "wire_atoms_in_a_full_layer": 18, "wire_atoms_added_at_the_interface": 0, "wires_outer_layers": [{"atoms": 18, "spacing_from_the_partners_first_layer_A": 2.33}], "pairs_across_the_interface": {"Mo-Ta": {"shortest_A": 2.72, "within_3.89_A": {"pairs_per_nm2": 18.8, "mean_A": 3.07}}, "Si-Ta": {"shortest_A": 2.63, "within_3.37_A": {"pairs_per_nm2": 26.4, "mean_A": 2.77}}}, "work_of_separation_J_m2": 4.39, "work_of_parting_one_layer_within_the_wire_J_m2": 3.89, "found_by": "learned potentials' searches over translations and the number of the wire's formula units, with the lowest forms relaxed in r²SCAN. The orientation and termination were chosen, and the interface was kept sharp."}, "in_the_perfect_crystal": [{"form": "interstitial", "r²SCAN": {"nearest_site_of_the_clean_cell_A": 1.73, "guest_to_neighbours_A": {"Si": [1.99, 1.99, 1.99, 1.99], "Mo": [2.49, 2.49, 2.49, 2.49]}, "guest_Voronoi_volume_A3": 8.9, "largest_move_of_the_host_A": 0.26, "guest_Bader_charge_e": -2.36}}], "at_the_interface": [{"form": "interstitial, on the plane", "such_places_per_nm2": 1.88, "r²SCAN": {"nearest_site_of_the_clean_cell_A": 1.67, "guest_to_neighbours_A": {"Si": [1.96, 1.96], "Ta": [2.26, 2.26, 2.47, 2.47], "Mo": [2.51, 2.51]}, "guest_Voronoi_volume_A3": 9.9, "largest_move_of_the_host_A": 0.29, "guest_Bader_charge_e": -2.12, "segregation_energy_eV": -2.24}}, {"form": "interstitial, on the plane", "such_places_per_nm2": 3.77, "r²SCAN": {"nearest_site_of_the_clean_cell_A": 1.5, "guest_to_neighbours_A": {"Si": [1.94, 2.0], "Ta": [2.21, 2.32, 2.45, 2.5], "Mo": [2.34, 2.73]}, "guest_Voronoi_volume_A3": 10.0, "largest_move_of_the_host_A": 0.44, "guest_Bader_charge_e": -2.05, "segregation_energy_eV": -2.02}}, {"form": "interstitial, 1.1 Å from the plane, towards the Ta", "such_places_per_nm2": 3.77, "r²SCAN": {"nearest_site_of_the_clean_cell_A": 1.67, "guest_to_neighbours_A": {"Ta": [2.1, 2.11, 2.22, 2.3, 2.36], "Mo": [2.44], "Si": [2.88, 2.98, 3.5]}, "guest_Voronoi_volume_A3": 11.1, "largest_move_of_the_host_A": 0.44, "guest_Bader_charge_e": -1.51, "segregation_energy_eV": -1.85}}, {"form": "interstitial, 0.2 Å from the plane, towards the Ta", "such_places_per_nm2": 3.77, "r²SCAN": {"nearest_site_of_the_clean_cell_A": 1.68, "guest_to_neighbours_A": {"Si": [1.99, 2.19], "Ta": [2.16, 2.27, 2.35, 2.46], "Mo": [2.18]}, "guest_Voronoi_volume_A3": 10.0, "largest_move_of_the_host_A": 0.49, "guest_Bader_charge_e": -1.76, "segregation_energy_eV": -1.62}}, {"form": "interstitial, 0.2 Å from the plane, towards the Ta", "such_places_per_nm2": 3.77, "r²SCAN": {"nearest_site_of_the_clean_cell_A": 1.93, "guest_to_neighbours_A": {"Si": [2.07, 2.16], "Mo": [2.12], "Ta": [2.13, 2.17, 2.23]}, "guest_Voronoi_volume_A3": 10.0, "largest_move_of_the_host_A": 0.23, "guest_Bader_charge_e": -1.85, "segregation_energy_eV": -1.44}}, {"form": "interstitial, 1.0 Å from the plane, towards the Ta", "such_places_per_nm2": 3.77, "r²SCAN": {"nearest_site_of_the_clean_cell_A": 1.42, "guest_to_neighbours_A": {"Ta": [2.1, 2.12, 2.23, 2.28, 2.37], "Mo": [2.45], "Si": [2.74, 3.07, 3.31]}, "guest_Voronoi_volume_A3": 11.0, "largest_move_of_the_host_A": 0.7, "guest_Bader_charge_e": -1.52, "segregation_energy_eV": -1.32}}], "lowest_form": {"segregation_energy_eV": {"r²SCAN": -2.24, "PBEsol": -2.17, "RPBE": -2.1}, "agreement": "The methods agree on the sign. In r²SCAN, PBEsol and RPBE the interface binds the guest. They span 0.14 eV, or 6% of the largest."}, "cohesion": {"method": "The cell is parted between its two materials by 13 Å of vacuum, with a dipole correction, and relaxed. The change in the work of separation is the guest's energy on the faces less that in its lowest form at the interface (Rice and Wang's measure), so a positive one strengthens it and a negative one embrittles it. This is ideal brittle parting, with no plasticity, and it matters only as far as the guest gathers there. r²SCAN relaxed 6 of the potential's forms on the faces. The two materials stay joined at the cell's second interface.", "lab_check": "This sort missed its lab check, of the sign of a guest's effect on adhesion. With the guest in the lowest form that counted on either face, r²SCAN (in some cases r²SCAN+rVV10) had the right sign in 12 of 13 cases where it lowers a measured adhesion, and in 6 of 11 where it raises one (3 of 11 before we found values on oxides' faces unsound, and stopped counting them). With the guest kept on the wire's face those were 9 of 13 and 9 of 11. Most of the measurements are loose, and a bare face can be far more reactive than a real one.", "with_the_guest_on_the_face_of_the_wire": {"form": "added, 1.0 Å beyond the outermost plane of the face of MoSi2", "r²SCAN": {"guest_to_neighbours_A": {"Si": [1.87, 1.87], "Mo": [2.4, 2.4]}, "largest_move_of_the_host_A": 0.32, "guest_Bader_charge_e": -1.88, "change_in_work_function_eV": 0.36, "segregation_energy_eV": -1.55}, "change_in_work_of_separation_eV_per_guest": {"r²SCAN": 0.69, "PBEsol": 0.81, "RPBE": 0.59}, "at_this_coverage": {"r²SCAN": {"J_m2": 0.1, "percent_of_the_clean_work": 2.4}}, "agreement": "The methods agree on the sign. In r²SCAN, PBEsol and RPBE it raises the work of this parting, which isn't the easiest. They span 0.22 eV, or 27% of the largest."}, "with_the_guest_on_the_face_of_the_other_material": {"form": "added, 0.7 Å beyond the outermost plane of the face of Ta", "r²SCAN": {"guest_to_neighbours_A": {"Ta": [2.14, 2.14, 2.28, 2.28]}, "largest_move_of_the_host_A": 0.38, "guest_Bader_charge_e": -1.42, "change_in_work_function_eV": 0.07, "segregation_energy_eV": -2.33}, "change_in_work_of_separation_eV_per_guest": {"r²SCAN": -0.09, "PBEsol": 0.1, "RPBE": -0.09}, "at_this_coverage": {"r²SCAN": {"J_m2": -0.01, "percent_of_the_clean_work": -0.3}}, "agreement": "The methods disagree on the sign. In r²SCAN and RPBE it lowers the work of separation of the interface. In PBEsol it raises the work of separation of the interface. They span 0.19 eV, or 190% of the largest."}, "notes_on_the_results": {"doubts": ["The clean MoSi2 parts more easily within itself, so this isn't where the joint would break, and its own atoms may also gain by staying on the other face."]}}, "structure": {"about": "The lowest form at the interface, relaxed in r²SCAN, in Å, from the guest outwards. The interface is normal to z.", "cell": [[-4.539, 7.837, 0.0], [-9.013, -7.837, 0.0], [0.0, 0.0, 23.066]], "atoms": "B 0.00 0.00 0.00; Si -0.01 1.45 -1.31; Si 0.01 -1.45 -1.31; Ta -1.55 -1.01 1.30; Ta 1.55 1.01 1.30; Ta 1.11 -1.90 1.13; Ta -1.11 1.90 1.13; Mo -2.20 0.07 -1.21; Mo 2.20 -0.07 -1.21; Si 2.32 2.47 -1.02; Si -2.32 -2.47 -1.02; Ta 0.00 0.00 3.66; Si -1.15 0.65 -3.44; Si 1.15 -0.65 -3.44; Si -2.30 2.69 -1.12; Si 2.30 -2.69 -1.12; Mo 0.01 3.91 -1.23; Mo -0.01 -3.91 -1.23; Mo 1.14 1.95 -3.43; Mo -1.14 -1.95 -3.43; Ta -4.08 0.17 1.21; Ta 4.08 -0.17 1.21; Ta -1.80 -3.76 1.20; Ta 1.80 3.76 1.20; Ta -2.57 1.11 3.56; Ta 2.57 -1.11 3.56; Ta -0.29 -2.81 3.57; Ta 0.29 2.81 3.57; Si -4.51 -1.26 -1.09; Si 4.51 1.26 -1.09; Si -3.38 -0.63 -3.37; Si 3.39 0.63 -3.37; Si -1.14 3.28 -3.42; Si 1.14 -3.28 -3.42; Si -4.55 1.42 -1.05; Si 4.55 -1.42 -1.05; Ta -2.91 -1.71 3.66; Ta 2.91 1.71 3.66; Ta 0.85 -4.83 1.18; Ta -0.85 4.84 1.18; Mo -3.40 1.97 -3.40; Mo 3.40 -1.97 -3.40; Ta -4.35 -2.55 1.29; Ta 4.35 2.55 1.29; Si -2.26 -5.20 -1.11; Si 2.26 5.20 -1.11; Ta -2.27 3.92 3.59; Si -3.39 -3.25 -3.37; Si 3.39 3.25 -3.37; Si 1.13 4.56 -3.40; Si -1.13 -4.56 -3.40; Si -0.01 -1.31 -5.67; Si 0.01 1.31 -5.67; Mo -4.51 -3.92 -1.15; Mo -2.26 0.00 -5.66; Mo 2.27 0.00 -5.66; Ta -1.43 -0.85 5.96; Ta 1.43 0.85 5.96; Ta -1.14 1.96 5.92; Ta 1.14 -1.96 5.92; Ta -5.48 -0.56 3.62; Ta 5.48 0.56 3.62; Ta -3.20 -4.49 3.62; Ta 3.20 4.49 3.62; Si -5.66 0.67 -3.37; Si 5.66 -0.67 -3.37; Si -2.25 -2.61 -5.67; Si 2.25 2.61 -5.67; Si -2.28 2.60 -5.66; Si 2.28 -2.60 -5.66; Ta -0.61 -5.61 3.61; Ta 0.61 5.61 3.61; Mo -5.63 -1.96 -3.36; Mo 5.63 1.95 -3.36; Mo -6.78 0.00 -1.15; Mo 0.00 3.92 -5.66; Mo 0.00 -3.92 -5.66; Ta -2.06 -6.47 1.28; Ta 2.06 6.47 1.28; Ta -4.02 0.27 5.91; Ta 4.02 -0.27 5.91; Ta -1.74 -3.66 5.91; Ta 1.75 3.66 5.91; Si -4.52 1.31 -5.65; Si 4.52 -1.31 -5.65; Si -4.53 -1.31 -5.65; Si 4.53 1.31 -5.65; Ta 0.84 -4.77 5.93; Ta -0.84 4.77 5.93; Ta -4.34 -2.52 5.92; Ta 4.34 2.52 5.92; Si -2.26 -5.24 -5.65; Si 2.26 5.24 -5.65; Si 1.15 -0.65 -7.92; Si -1.14 0.65 -7.92; Mo -4.51 -3.92 -5.65; Mo -1.13 -1.96 -7.91; Mo 1.13 1.96 -7.91; Ta 0.00 0.00 8.35; Si -3.38 -0.65 -7.92; Si 3.38 0.65 -7.92; Si -1.12 3.27 -7.92; Si 1.13 -3.27 -7.92; Ta -2.56 1.03 8.33; Ta 2.56 -1.03 8.33; Mo -6.78 0.00 -5.64; Ta -0.30 -2.88 8.33; Ta 0.30 2.89 8.33; Mo -3.40 1.96 -7.91; Mo 3.40 -1.96 -7.91; Ta -2.06 -6.44 5.92; Ta 2.06 6.44 5.92; Ta -2.92 -1.78 8.32; Ta 2.92 1.78 8.32; Si -1.11 -4.57 -7.92; Si 1.11 4.57 -7.92; Si -3.40 -3.27 -7.92; Si 3.40 3.27 -7.92; Ta -2.27 3.92 8.35; Si -5.66 0.65 -7.92; Si 5.66 -0.65 -7.92; Ta -5.47 -0.59 8.24; Ta 5.47 0.59 8.24; Mo -5.64 -1.96 -7.92; Mo 5.64 1.96 -7.92; Ta -3.20 -4.51 8.24; Ta 3.20 4.51 8.24; Ta 0.65 5.70 8.32; Ta -0.65 -5.70 8.32; Si 0.00 -1.31 -10.16; Si 0.00 1.31 -10.16; Mo -2.27 0.02 -10.17; Mo 2.27 -0.02 -10.17; Si -1.16 0.73 10.64; Si 1.16 -0.73 10.64; Si -2.27 2.61 -10.16; Si 2.27 -2.61 -10.16; Si -2.26 -2.59 -10.17; Si 2.26 2.59 -10.17; Mo 0.00 -3.90 -10.17; Mo 0.00 3.90 -10.17; Mo -1.15 -1.90 10.72; Mo 1.15 1.90 10.72; Si -3.44 -0.51 10.56; Si 3.44 0.51 10.56; Si 1.11 -3.19 10.64; Si -1.11 3.19 10.64; Si -4.53 1.33 -10.17; Si 4.53 -1.33 -10.17; Si -4.52 -1.29 -10.20; Si 4.52 1.29 -10.20; Mo -3.42 2.02 10.72; Mo 3.42 -2.02 10.72; Si 1.17 4.42 10.56; Si -1.17 -4.42 10.56; Si -3.39 -3.22 10.62; Si 3.39 3.23 10.62; Si -2.25 -5.21 -10.20; Si 2.25 5.21 -10.20; Mo -4.51 -3.92 -10.20; Si -5.66 0.69 10.62; Si 5.66 -0.69 10.62; Mo -6.78 0.00 -10.20; Mo -3.37 -5.88 10.66; Mo 3.37 5.88 10.66"}, "run_times": ["relaxations with the learned potential PET-MAD, which propose the guest's sites, 4 runs (81 to 164 atoms): 193 to 325 s each on 16 vCPUs (AMD EPYC).", "r²SCAN relaxation, 22 runs (81 to 165 atoms): 65 to 3,319 s each on 8 vCPUs (AMD EPYC, AMD EPYC 9755, Intel Xeon).", "r²SCAN single point, with a search for lower electronic states, in the DFT code, 4 runs (81 to 82 atoms): 230 to 358 s each on 8 vCPUs (AMD EPYC).", "PBEsol stresses of the perfect crystal, for its lattice, in the DFT code (3 atoms): 20 s on 16 vCPUs (AMD EPYC).", "PBEsol single point, with a search for lower electronic states, in the DFT code, 4 runs (81 to 82 atoms): 78 to 132 s each on 8 vCPUs (AMD EPYC).", "RPBE stresses of the perfect crystal, for its lattice, in the DFT code (3 atoms): 19 s on 16 vCPUs (AMD EPYC).", "RPBE single point, with a search for lower electronic states, in the DFT code, 4 runs (81 to 82 atoms): 99 to 111 s each on 8 vCPUs (AMD EPYC).", "r²SCAN single point, with a search for lower electronic states, in the DFT code, 2 runs (164 atoms): 55 to 122 s each on one H200.", "r²SCAN single point, with a search for lower electronic states, in the DFT code, 6 runs (165 atoms): 1,037 to 1,880 s each on 16 vCPUs (AMD EPYC, AMD EPYC 9755, Intel Xeon).", "PBEsol single point, with a search for lower electronic states, in the DFT code, 6 runs (165 to 433 atoms): 23 to 56 s each on one H100.", "PBEsol single point, with a search for lower electronic states, in the DFT code, 2 runs (164 atoms): 21 to 28 s each on one H200.", "RPBE single point, with a search for lower electronic states, in the DFT code, 6 runs (165 to 433 atoms): 20 to 37 s each on one H100.", "RPBE single point, with a search for lower electronic states, in the DFT code, 2 runs (164 atoms): 22 to 31 s each on one H200.", "r²SCAN single point, with a search for lower electronic states, in the DFT code, 5 runs (165 to 433 atoms): 57 to 149 s each on one H100.", "rev-vdW-DF2 stresses of the perfect crystal, for its lattice, in the DFT code (3 atoms): 36 s on 16 vCPUs (Intel Xeon).", "rev-vdW-DF2 single point, with a search for lower electronic states, in the DFT code, 2 runs (81 to 82 atoms): 112 to 179 s each on 8 vCPUs (AMD EPYC, Intel Xeon).", "r²SCAN relaxation (433 atoms): 22 s on one H100.", "rev-vdW-DF2 single point, with a search for lower electronic states, in the DFT code, 2 runs (432 to 433 atoms): 22 to 34 s each on one H100."]}